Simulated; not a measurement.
{"formula": "TaSe2", "space_group": "P6_3mc", "property": "relaxed structure and formation energy", "method": {"name": "r²SCAN+rVV10", "program": "dft", "known_error": "On layered crystals in our tests, it missed measured formation enthalpies by 0.08 eV per atom and volumes by 1.9% on average. Its competing phases and elements may have used any of our builds. Put on one zero, their energies agreed within 0.13 meV per atom in nine of ten, but about one magnetic run in fifty ended in another state."}, "notes": ["A learned potential took the relaxation's first steps, and DFT finished it. No distortion of lower symmetry was looked for, except any that an order of spins or orbitals brings, so the crystal may be unstable against one.", "The values with spin–orbit coupling rest on a further run, with no atom moved. All the others leave it out.", "The hull is built from a list of measured and predicted phases of these elements, in the same method. Most of those were relaxed by a learned potential and then loosely by DFT, which in a few left the potential's cell as it was.", "In our tests the cohesive energies of 22 transition metals missed by 0.4 eV per atom on average, and a compound carries its elements' errors in proportion.", "The states at the Fermi level are averaged over about 0.1 eV.", "A label such as Se1 counts that element's sites, in the structure's order.", "The formation energy is relative to bcc Ta and trigonal Se."], "values": {"formation_energy_eV_per_atom": -0.907, "energy_above_hull_meV_per_atom": 31, "cohesive_energy_eV_per_atom": 5.49, "band_gap_eV": 0.0, "states_at_fermi_level_per_eV_per_atom": 0.55, "unenhanced_sommerfeld_coefficient_mJ_per_K2_per_mol_of_atoms": 1.29, "density_g_per_cm3": 8.4, "volume_Å3_per_atom": 22.33, "magnetic_order": "none", "formation_energy_with_spin_orbit_eV_per_atom": -0.904, "band_gap_with_spin_orbit_eV": 0.0, "states_at_fermi_level_with_spin_orbit_per_eV_per_atom": 0.56, "dimensions_of_bonding": 2, "is_polar": true, "nearest_neighbours_Å": {"Ta–Se": 2.59}, "neighbours": {"Ta": "6 Se at 2.59 Å and 6 Ta at 3.48 Å [TaSe₆ octahedron, angles 84 to 96°]", "Se1": "3 Ta at 2.59 Å", "Se2": "3 Ta at 2.59 Å"}, "lowest_mixture_of_other_formulas": [{"formula": "Ta7Se12", "space_group": "C2/m", "share_of_atoms": 0.704, "formation_energy_eV_per_atom": -0.915, "structure_is_by_analogy": true}, {"formula": "TaSe3", "space_group": "P2_1/m", "share_of_atoms": 0.296, "formation_energy_eV_per_atom": -0.762, "structure_is_from": "the Materials Project"}], "energy_above_that_mixture_meV_per_atom": -37}, "measured": ["Measured on TaSe2 (P63/mmc): Sommerfeld coefficient 1.5 mJ/(K² mol of atoms) (with the Fermi surface partly gapped by charge-density waves, from the heat capacity).", "Measured on Se2Ta (phase not stated): band gap 0 eV (a metal, no gap).", "Measured on TaSe2 (α): density 8.6 g/cm³.", "Measured on TaSe2 (2H, P63/mmc): density 8.66 g/cm³.", "Measured on TaSe2 (P63/mmc): volume 21.67 Å³/atom (diffraction).", "Measured on TaSe2 (P63/mmc): volume 21.75 Å³/atom (diffraction)."], "structure": {"cell": {"a": 3.483, "c": 12.755}, "sites": [["Ta", "2b", "1/3", "2/3", 0], ["Se", "2a", 0, 0, 0.1283], ["Se", "2b", "1/3", "2/3", 0.3718]], "relaxed_in": "r²SCAN+rVV10", "before_relaxation": {"source": "a calculated one from the Alexandria database", "space_group": "Cmc2_1", "cell": {"a": 3.486, "b": 6.039, "c": 13.597}, "sites": [["Ta", "4a", 0, 0.1744, 0], ["Se", "4a", 0, 0.1591, 0.3774], ["Se", "4a", 0, 0.4921, 0.6226]]}}, "notes_on_the_results": {"notes": ["The crystal's relaxation began in space group Cmc2_1 with 6 atoms in the primitive cell, and ended within 0.03 Å of the higher symmetry of space group P6_3mc.", "Through its 6 Se, Ta shares edges with 6 Ta.", "The strongest bonds, judged by their lengths, form layers, and the shortest contact between those is Se–Se at 3.70 Å.", "The crystal lies 31 meV per atom above another structure of this formula, a measured one (COD 2310532) in space group P6_3/mmc. That structure has a formation energy of −0.938 eV per atom and 22.2 Å³ per atom, and is listed with 6 atoms in its primitive cell. On its own mesh of k-points, that structure's gap is zero in r²SCAN+rVV10 (a full calculation may find another magnetic order, and a gap that differs by about 1 eV).", "No lower state came from starting with parallel or opposed spins. The first, coarse run had moments, which died in the relaxation."]}, "run_times": {"relaxation_and_ground_state": ["The learned potential PET-MAD, first guess at the structure, which DFT may not use (6 atoms): 11 s on 4 vCPUs (Intel Xeon).", "r²SCAN+rVV10 single point, 6 runs (6 atoms): from 10 s (300 k-points, light settings) to 20 s (300 k-points, spin-polarised, light settings) on 4 vCPUs (Intel Xeon), summing to 93 s.", "r²SCAN+rVV10 single point, 4 runs (spin-polarised, light settings): from 6 s (6 atoms, 300 k-points) to 16 s (12 atoms, 120 k-points) on 16 vCPUs, summing to 46 s.", "r²SCAN+rVV10 relaxation, 3 runs (6 atoms): from 19 s (720 k-points, 6 steps) to 31 s (256 k-points, spin-polarised, 9 steps) on 16 vCPUs (AMD EPYC), summing to 72 s.", "r²SCAN+rVV10 single point with band energies (6 atoms, 363 k-points, bands at 312 k-points): 10 s on 16 vCPUs (AMD EPYC).", "r²SCAN+rVV10 single point with density of states (6 atoms, 225 k-points, 1,800-point k-mesh for the density of states): 7 s on 16 vCPUs (AMD EPYC).", "r²SCAN+rVV10+SOC single point with density of states (6 atoms, 225 k-points, 1,800-point k-mesh for the density of states): 32 s on 16 vCPUs (AMD EPYC).", "Together these used 51 vCPU-minutes."]}}